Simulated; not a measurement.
{"formula": "Hf2SnN", "space_group": "P6_3/mmc", "property": "Bader charges", "method": {"name": "r²SCAN, with Bader's analysis of the density", "program": "our DFT code", "known_error": "In our tests on over 100 crystals, our DFT code's and VASP's mean charges of an element differed by 0.01 e in the median, and by about 0.3 e at most, in perchlorates, where our DFT code's match a calculation with all the electrons."}, "notes": ["A Bader charge is not an oxidation state: in a salt it's usually smaller, and in an alloy it also counts how the atoms share the space.", "Our own script averages the atoms' charges, and gives any maximum of the density on a bond between two like atoms of a non-metal or metalloid to those atoms.", "Electrons between the atoms, as in an electride, count as an atom's unless the density has a maximum there.", "The values leave out spin–orbit coupling."], "values": {"mean_charges_e": {"Hf": 1.5, "Sn": -1.0, "N": -2.01}, "mean_basin_volumes_Å3": {"Hf": 14.2, "Sn": 25.9, "N": 12.1}}, "structure": {"cell": {"a": 3.252, "c": 14.503}, "sites": [["Hf", "4f", "1/3", "2/3", 0.5861], ["Sn", "2c", "1/3", "2/3", 0.25], ["N", "2a", 0, 0, 0]], "relaxed_in": "r²SCAN", "starting_structure": "a calculated one, made by putting other elements into a structure from the Materials Project or the Crystallography Open Database and relaxing it with the learned potential PET-OMat"}, "ground_state": {"method": "r²SCAN", "program": "our DFT code", "energy_above_hull_meV_per_atom": 65, "magnetic_order": "none"}, "run_times": {"this_property": ["Our DFT code, r²SCAN single point with Bader charges (8 atoms, 900 k-points): 41 s on 4 vCPUs (Intel Xeon)."]}}